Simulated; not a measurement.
{"formula": "Ca2Pt4Sn3Bi", "space_group": "P-4m2", "property": "Mössbauer parameters", "of": {"nucleus": "119Sn"}, "method": {"name": "r²SCAN", "program": "dft", "known_error": "In our tests its isomer shifts missed 27 measured ones by 0.12 mm/s on average, and its splittings were typically a quarter off, and too large for tin(II)."}, "notes": ["The parameters are for atoms at rest. Velocities are for the γ ray of 23.87 keV. The splitting has the sign of eQVzz, for the excited level's tabulated quadrupole moment Q of −132 mb (Stone, IAEA, INDC(NDS)-0833, 2021). A site's number counts its element's sites in the structure's order.", "The isomer shift is against CaSnO₃ or SnO₂, from the density at the nucleus by a straight line that is fitted to the measured shifts of 27 sites. How well it ranks similar crystals hasn't been tested.", "Spin–orbit coupling is left out, which can move the gradients at and beside Pt, Sn and Bi. In our tests it moved some heavy elements' by next to nothing, and Bi's in Bi₂Se₃ by over half."], "values": {"sites": {"Sn1": {"isomer_shift_mm_per_s": 1.93, "quadrupole_splitting_mm_per_s": 0.86, "Vzz_1e21_V_per_m2": -10.3, "asymmetry": 0, "Vzz_axis": "along c"}, "Sn2": {"isomer_shift_mm_per_s": 1.6, "quadrupole_splitting_mm_per_s": 0.35, "Vzz_1e21_V_per_m2": -4.15, "asymmetry": 0.14, "Vzz_axis": "along c (towards a neighbouring Pt)"}}, "mean_isomer_shift_mm_per_s": 1.71}, "structure": {"cell": {"a": 4.661, "c": 10.651}, "sites": [["Ca", "2g", 0, 0.5, 0.2323], ["Pt", "1a", 0, 0, 0], ["Pt", "1b", 0.5, 0.5, 0], ["Pt", "2g", 0, 0.5, 0.6363], ["Sn", "1c", 0.5, 0.5, 0.5], ["Sn", "2g", 0, 0.5, 0.8792], ["Bi", "1d", 0, 0, 0.5]], "relaxed_in": "r²SCAN", "starting_structure": "a calculated one from the Alexandria database"}, "ground_state": {"method": "r²SCAN", "program": "dft", "energy_above_hull_meV_per_atom": 97, "magnetic_order": "none"}, "notes_on_the_results": {"notes": ["By Löwdin's projections, Sn1's valence shell holds 1.52 s and 2.76 p electrons, of which the p orbital along the axis of Vzz holds 1.07 electrons, and the two across it 0.84 each on average; Sn2's valence shell holds 1.44 s and 2.92 p electrons, of which the p orbital along the axis of Vzz holds 0.98 electrons, and the two across it 0.97 each on average. These counts move charge from anions to cations, so they compare only between sites with like neighbours, and to about 0.03 electron. In our tests such counts followed large changes of a gradient, but not always those of about 10%. In a few test crystals an s electron was worth about +3.6 mm/s of shift, and a p electron −0.4."]}, "run_times": {"this_property": ["r²SCAN single point with electric field gradients (10 atoms, 1,690 k-points): 42 s on 16 vCPUs (Intel Xeon).", "r²SCAN single point with electric field gradients (10 atoms, 784 k-points): 61 s on 4 vCPUs (Intel Xeon).", "r²SCAN single point (10 atoms, 384 k-points): 84 s on 4 vCPUs (Intel Xeon).", "Together these used 21 vCPU-minutes."]}}